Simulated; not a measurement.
{"formula": "Mn3InC", "space_group": "Pm-3m", "property": "surface energy and work function", "of": {"face": "(1 1 1)", "terminations": ["Mn3In, with C at 1.18 Å beneath it as cut", "C, with Mn3In at 1.18 Å beneath it as cut"]}, "method": {"name": "r²SCAN on a slab", "program": "dft", "known_error": "In our r²SCAN tests on four faces of Fe and Ni, work functions were 0.25 to 1.0 eV too low, and Fe's mean surface energy matched measurement; other magnets' are untested."}, "notes": ["The slab was started in the crystal's magnetic order, and no other was tried at the face.", "The surface stress is rough: in our test on one face of a metal, it went from 0.8 to 1.9 N/m with the mesh and the thickness.", "The moments are sizes, for each element's outermost atoms, however deep those lie. Each is within a sphere whose radius is about 0.4 of its atom's shortest bond, so a change in that bond at the face changes the value by that alone.", "The slab's two sides differ, so its energy and stress are their means, and any pair of numbers is in the order of the terminations.", "The slab is bare and stoichiometric. A learned potential (PET-OMat) chose its cut and starting positions, from which r²SCAN relaxed it, with its middle held. A reconstruction may have been missed, and no other thickness was tried.", "The remaining notes are on the crystal's structure and ground state.", "r²SCAN can give a metal moments that are too large, or that the real one lacks, and can choose the wrong order.", "r²SCAN's large moments on Mn made several metals' volumes over 5% too large in our tests."], "caution": "The crystal's structure or ground state is in some doubt; see the notes after the results.", "structure": {"cell": {"a": 4.085}, "sites": [["Mn", "3c", 0, 0.5, 0.5], ["In", "1a", 0, 0, 0], ["C", "1b", 0.5, 0.5, 0.5]], "relaxed_in": "r²SCAN", "starting_structure": "a calculated one from the Materials Project", "slab": {"atoms": 50, "thickness_A": 11.8, "surface_cell": {"a": 5.83, "b": 9.91, "gamma": 90.0}}}, "values": {"mean_surface_energy_J_per_m2": 1.72, "work_function_eV": [4.33, 4.75], "mean_tensile_surface_stress_averaged_over_directions_N_per_m": 1.0, "outer_atoms_move_out_from_slab_middle_A": [{"In": 0.23, "Mn": -0.01}, {"C": -0.3}], "moment_within_spheres_of_topmost_atoms_μB": [{"Mn": 3.46}, {"Mn": {"least": 2.79, "greatest": 3.17}}], "their_moment_within_spheres_in_the_crystal_μB": [{"Mn": 3.1}, {"Mn": 3.1}]}, "ground_state": {"method": "r²SCAN", "program": "dft", "energy_above_hull_meV_per_atom": 0, "magnetic_order": "antiferromagnetic", "kind_of_order_is_decided_in_this_method": false}, "notes_on_the_results": {"notes": ["The cut breaks 20.8 Mn–In (2.86 to 2.92 Å), 20.8 Mn–Mn (2.87 to 2.91 Å) and 10.4 Mn–C (2.01 to 2.06 Å) bonds per nm², for the two new faces together.", "Another cut of this face gives 1.64 J/m².", "The remaining notes are on the crystal's structure and ground state.", "The magnetic order is undecided, since the lowest states are too close to rank with confidence.", "In its magnetic order, a distortion strains the crystal by up to 1.9% and shifts atoms by up to 0.02 Å, which is averaged out in the structure that is given."]}, "run_times": {"this_property": ["The learned potential PET-OMat, first guess at the structure, which DFT may not use (10 atoms): 6 s on 4 vCPUs (Intel Xeon).", "The learned potential PET-OMat, screening and relaxations of candidate slabs, 3 runs (at most 96 atoms): from 33 s (1 face) to 2.3 min (7 faces) on 16 vCPUs (AMD EPYC), summing to 3.7 min.", "r²SCAN relaxation in a fixed cell, 6 runs (spin-polarised, cell with vacuum): from 36 s (20 atoms, 81 k-points, 5 steps) to 4.5 min (50 atoms, 28 k-points, 6 steps) on 16 vCPUs (Intel Xeon), summing to 13 min.", "r²SCAN single point, 9 runs (spin-polarised): from 21 s (10 atoms, 1,764 k-points) to 5.5 min (50 atoms, 60 k-points, cell with vacuum) on 16 vCPUs, summing to 16 min.", "Together these used 8.7 vCPU-hours.", "These runs were for 6 cuts of its faces together."]}}